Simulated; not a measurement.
{"formula": "YOF", "space_group": "R-3m", "property": "large polarons", "method": {"name": "r²SCAN, by Fröhlich's model and Feynman's solution of it, from the band masses, the Born charges and the vibrations at Γ", "program": "dft", "known_error": "In our tests on six simple semiconductors and halides, the electrons' coupling lay within 20% of the value that follows from measurements in five (listed by Devreese, arXiv:cond-mat/0004497) and was half of it in CuCl (whose measured phonon we took from memory), and holes, edges of d or f bands and compounds of Pb, Bi or Po weren't tested."}, "notes": ["Masses are in electron masses, at the polar phonons' energy from each band edge, and α is the Fröhlich coupling. The model leaves out short-range forces, which can trap a carrier whatever its α.", "Here k is in the reciprocal vectors of the cell that is given.", "The remaining notes are on the crystal's structure and ground state.", "The gap in r²SCAN is typically 20 to 30% too narrow, by our tests."], "caution": "Some of these results are doubtful; see the notes after them.", "structure": {"cell": {"a": 3.797, "c": 18.904}, "sites": [["Y", "6c", 0, 0, 0.2415], ["O", "6c", 0, 0, 0.1213], ["F", "6c", 0, 0, 0.3695]], "relaxed_in": "r²SCAN", "starting_structure": "a measured one from the Crystallography Open Database"}, "values": {"electron_frohlich_coupling": 4.6, "electron_polaron_binding_meV": 320, "electron_polaron_mass_m_e": null, "hole_frohlich_coupling": 6.7, "hole_polaron_binding_meV": null, "hole_polaron_mass_m_e": null, "mean_longitudinal_polar_phonon_meV": 65}, "ground_state": {"method": "r²SCAN", "program": "dft", "energy_above_hull_meV_per_atom": 0, "magnetic_order": "none"}, "notes_on_the_results": {"notes": ["ε∞ is 3.24 and ε₀ is 12.3, and 1/ε∞ − 1/ε₀, as a mean over directions, is 0.228. The longitudinal polar modes that screen most lie between 41 and 74 meV.", "Electrons, at a point near k = (0.34, 0.34, 0): the conductivity mass is 1.4, and α uses ⟨√m⟩² = 1.9. Summed over the polar modes, α is 4.60, and with a mean phonon of 65 meV the length √(ħ/2mω) is 5.6 Å. The polaron is bound by 320 meV, and its mass is 13. With the band's anisotropy, the coupling is taken to add to the polaron's mass as α = 6.47 would in a round band. By direction and band, the masses run from about 0.87 to 33 or more, so one mass stands for them only roughly. The polaron's mass counts as no value, since at so strong a coupling it rises steeply with any error in α, and the carrier may trap itself.", "Holes, at a point near k = (0.34, 0.32, 0.42): the conductivity mass is 2.8, and α uses ⟨√m⟩² = 4.0. Summed over the polar modes, α is 6.70, and with a mean phonon of 65 meV the length √(ħ/2mω) is 3.8 Å. The polaron is bound by 499 meV, and its mass is 200. With the band's anisotropy, the coupling is taken to add to the polaron's mass as α = 9.16 would in a round band. By direction and band, the masses run from about 1.9 to 67 or more, so one mass stands for them only roughly. The polaron's binding and mass count as no value, since so strongly coupled a carrier may well trap itself and hop, which a large polaron's model doesn't describe. Another valley, 0.14 eV further from the gap, is left out."]}, "run_times": {"this_property": ["r²SCAN DFPT Γ-point phonons, permittivity and Born charges with their ground state (6 atoms, 108 k-points): 44 s on 4 vCPUs (AMD EPYC).", "r²SCAN single point with band energies, 7 runs (6 atoms, 108 k-points): from 2 s (bands at 1 k-point) to 13 s (bands at 393 k-points) on 4 vCPUs (Intel Xeon), summing to 30 s.", "Together these used 4.9 vCPU-minutes."]}}